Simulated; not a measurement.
{"formula": "Nb2Mn3Ni", "space_group": "P6_3/mmc", "property": "orbital make-up of the electronic states", "method": {"name": "r²SCAN, with Löwdin's projections of the states", "program": "our DFT code", "known_error": "In our tests on 61 crystals, our DFT code and VASP agreed within 0.05 eV on a centre and 1 point on a share nine times in ten, but another choice of orbitals often changes a share by 10 to 60% of itself, and typically moves a centre by 0.1 eV, or by 0.3 for an early metal's d and 0.7 for a metal's p."}, "notes": ["Our DFT code projects the states on free atoms' orbitals, made orthogonal by Löwdin's method, and our own script averages over energy, so counts and shares are approximate.", "A shell's centre is the mean energy of the middle 80% of its filled states, over all its element's atoms, and its marks are the means around their 10% and 90% points. Its count includes its share of the bonds, so a formally empty shell has one too.", "Energies are from the Fermi level, and states are counted down to −12 eV, or −17 for Nb 4d. A shell may have gaps between its marks, so its centre is a mean and needn't be a level. Weight in a distant band can pull a mark far out, and the centre too.", "Densities of states are of both spins, and are converged to about 5%, except beside narrow peaks and in dips. Those at the Fermi level are averaged over about 0.1 eV, so beside a steep edge they take in its tail.", "The rest of the states lies in shells that aren't named, such as most elements' outer s, or in no orbital, as between the atoms. Most metals' empty p shells aren't projected on, so their neighbours' counts and shares take in part of that weight.", "The remaining notes are on the crystal's structure and ground state.", "r²SCAN can give a metal moments that are too large, or that the real one lacks, and can choose the wrong order."], "caution": "The crystal's structure or ground state is in some doubt; see the notes after the results.", "values": {"filled_shells": {"Nb 4d": {"electrons_per_atom": 4.4, "centre_eV": -2.15, "lower_mark_eV": -4.5, "upper_mark_eV": -0.4}, "Mn 3d": {"electrons_per_atom": 5.7, "centre_eV": -2.75, "lower_mark_eV": -4.4, "upper_mark_eV": -0.9}, "Ni 3d": {"electrons_per_atom": 8.7, "centre_eV": -2.62, "lower_mark_eV": -4.1, "upper_mark_eV": -1.3}}, "states_at_the_fermi_level_per_eV_per_atom": 0.95, "mean_states_per_eV_per_atom_in_ranges_from_the_fermi_level": {"−1.5 to 0 eV": 1.01, "−0.3 to 0 eV": 0.76, "0 to 0.3 eV": 1.03, "0 to 1.5 eV": 1.02}, "shares_at_the_fermi_level_percent": {"Nb 4d": 48, "Mn 3d": 32, "Ni 3d": 9, "the rest": 11}, "states_at_the_fermi_level_per_eV_per_atom_of_its_element": {"Nb 4d": 1.37, "Mn 3d": 0.6, "Ni 3d": 0.5}}, "structure": {"cell": {"a": 4.987, "c": 7.927}, "sites": [["Nb", "4f", "1/3", "2/3", 0.0658], ["Mn", "6h", 0.8293, 0.6586, 0.25], ["Ni", "2a", 0, 0, 0]], "relaxed_in": "r²SCAN", "starting_structure": "a calculated one from the Alexandria database"}, "ground_state": {"method": "r²SCAN", "program": "our DFT code", "energy_above_hull_meV_per_atom": 31, "magnetic_order": "antiferromagnetic"}, "notes_on_the_results": {"notes": ["Within 1.5 eV of the Fermi level the density of states, per eV and atom and averaged over about 0.1 eV, is highest (1.52) at +0.80 eV. It stays above half of that from +0.48 to +1.28 eV. Within 1.5 eV of the Fermi level it is lowest (0.66) at +1.35 eV.", "The remaining notes are on the crystal's structure and ground state.", "In its magnetic order, a distortion strains the crystal by up to 1.3% and shifts atoms by up to 0.08 Å, which is averaged out in the structure that is given."]}, "run_times": {"this_property": ["Our DFT code, r²SCAN single point with density of states (24 atoms, 140 k-points, 936-point k-mesh for the density of states, spin-polarised): 2.2 min on 16 vCPUs (AMD EPYC)."]}}